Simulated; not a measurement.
{"fragment": "Si3H8", "formula": "Si3H8", "covered_by": "I*, 8 in the cell, or 5.2 a nm²", "face": "NbSi₂(10-12)", "about": "Part of a network of reactions for the thermal atomic layer deposition of NbSi2 on itself. The slab was cut from the crystal at rev-vdW-DF2's lattice (a = 4.810, c = 6.607 Å), and is 7.6 Å thick, with its lowest 52% of atoms held and Si outermost. In rev-vdW-DF2 it had the lowest surface energy, by only 1 to 3%, of 24 endings of 6 low-index faces that aren't polar, each in its smallest cell, at chemical potentials midway between those of the film's equilibria with its two neighbouring solids. In rev-vdW-DF2's tests of this slab with Cl, CO and an adatom, a finer k-mesh than the energies' moved an energy of adsorption by up to 0.006 eV (0.5%), a wider cell (where the site was the same) by 0.01 eV (1.0%), and more held layers by 0.03 eV (2.5%), where the percentages are of those energies' mean size.", "method": "Plane-wave PAW DFT in our DFT code. rev-vdW-DF2 made the structures and vibrations, from starts that learned potentials proposed, and r²SCAN+rVV10, optB88-vdW and RPBE are single points on those structures. optB88-vdW is close kin to rev-vdW-DF2, so their agreement shows little. RPBE has no dispersion, so it binds large fragments too weakly, to the slab and to each other. A star marks what is adsorbed. Energies are electronic, with no zero-point energy unless they say so. PET-MAD ran with D3 dispersion. The slab is Nb27Si60, with its lowest 45 atoms held, in a cell of 1.53 nm² by 27.5 Å, with a dipole correction. Its k-mesh is 2×2 shifted for structures and 3×3 shifted for energies, which are extrapolated from a Gaussian smearing of 0.2 eV. Each energy had a search for lower electronic states. rev-vdW-DF2's also tested for a magnet, and the other methods have spin only where it found one. In a bond or a structure the slab's atoms are marked (s) and the layer's (l), and z is from the slab's highest atom under the layer alone. Atoms count as bonded within 1.22 times the sum of their covalent radii plus 0.1 Å, and hollows of different stacking aren't told apart. Wavenumbers are with the slab held still, so by the reduced mass the stretch of a bond to one of its atoms is too low, by up to about half where that atom is much the lighter. The layer is held still too, so the stretch of a heavy atom's bond to one of its light atoms can be several times too low. The layer's copies are spectators, and whatever the equation names is added to them. Every structure has that same count, which stay whole on the slab but are arranged anew, and its energy is taken against the layer alone, as its own search arranged it, which needn't be the lowest way. What is added can squeeze the spectators into the rest of a small cell, which can cost more than on a wide face at this coverage. Only a metal atom that is added, bare or in a complex, may bond to spectators, and not if one of its ligands is their like. Any other bond to one counts as another species, and so as another step. Whether such a layer would form, or last at a process's temperature, isn't tested here.", "the_layer_alone_in_rev-vdW-DF2": {"copies_by_their_bonds": {"I to 1 Nb and 1 Si": 6, "I to 1 Si": 2}}, "known_errors": ["Against 9 binding energies of H, O and small molecules on Ru, Rh and Ir, derived from measurements, the mean absolute error was 0.33 eV (29% of the mean size) in rev-vdW-DF2, 0.49 (43%) in r²SCAN+rVV10, 0.33 (29%) in optB88-vdW and 0.29 (25%) in RPBE. In rev-vdW-DF2, all of them were too strong. RPBE's error is mostly that of NH₃ and two alkanes, which it binds too weakly or not at all. In rev-vdW-DF2, 7 differences between them of over 0.2 eV (0.61 on average) were 25% off, and 100% had the right sign. So rev-vdW-DF2 missed our pass mark (0.2 eV and 25%, with differences under 50% off and 85% right in sign). Trends between faces are barely tested. No measured case had a halogen, a precursor or a large ligand, or was on Mo or a compound.", "That check is of clean faces. Among spectators only two values were checked, water's binding among O on Ru and CO's barrier to burning among O on Rh (with 0.44 of a layer, against the measured 0.5), and the mean absolute error was 0.18 eV (20% of the mean size) in rev-vdW-DF2, 0.33 (37%) in r²SCAN+rVV10, 0.18 (21%) in optB88-vdW and 0.27 (30%) in RPBE. These are too few for a pass.", "A lower arrangement may exist. A fragment that is no step's reactant has seldom had such a start.", "Of 161 random states and tops on covered faces, a search twice as long from another seed found one lower by over 0.1 eV for 29 (18%), by 1.12 eV at most, and only a higher one for 25. It found one for 1 of the 2 that had none.", "In 14 random cases with no spin in the narrower cells, VASP's r²SCAN+rVV10 gave the saddles' heights over their two ends within 0.008 eV of this program's on average (1.0% of their mean size), and 0.04 eV at worst."], "search": "The learned potential PET-MAD relaxed 112 starts, and then 96 changes to the lowest. The starts brought the free molecule down onto the layer or into a hole in it, or took its poses from the clean face, so a lower form may lie behind a barrier. Some were set aside, as it broke up (1 start). Another learned potential relaxed the lowest again. DFT relaxed 5 of the proposed structures.", "reaction": "Si3H8(g) → Si3H8*", "its_energy_eV": {"covered": {"rev-vdW-DF2": -0.56, "r²SCAN+rVV10": -0.54, "optB88-vdW": -0.69, "RPBE": 0.57, "range": "1.26 eV, 214% of their mean size (0.15 eV without RPBE)", "signs": "differ, but only by RPBE's"}, "clean": {"rev-vdW-DF2": -1.53, "r²SCAN+rVV10": -1.59, "optB88-vdW": -1.12, "RPBE": -0.16}}, "rise_from_the_clean_face_eV": {"rev-vdW-DF2": 0.97, "r²SCAN+rVV10": 1.05, "optB88-vdW": 0.43, "RPBE": 0.73, "range": "0.62 eV, 78% of their mean size (0.62 eV without RPBE)", "signs": "agree"}, "in_rev-vdW-DF2": {"bonded": "it lies clear of the slab", "bonded_on_the_clean_face": "Si to 2 Nb and 1 Si (×2); H to 1 Nb (×4); Si to 1 Si", "bonds_to_the_slab_Å": "none, and the nearest contact is 2.89 Å", "own_bonds_Å": {"Si1–H2": 1.5, "Si1–H3": 1.49, "Si1–H4": 1.49, "Si1–Si5": 2.35, "Si5–H6": 1.5, "Si5–H7": 1.5, "Si5–Si8": 2.35, "Si8–H9": 1.5, "Si8–H10": 1.49, "Si8–H11": 1.5}, "bader_charge_e": -0.06, "bader_charges_e": {"Si1": 1.96, "Si5": 1.26, "Si8": 1.91}, "work_function_eV": {"the_layer_alone": 4.75, "with_it": 4.76}, "wavenumbers_cm-1": "40 47 56 59 75 102 115 116 154 356 374 423 446 465 539 551 673 677 833 848 884 894 907 910 919 2080 2117 2121 2131 2140 2150 2150 2161", "to_the_nearest_spectators_Å": ["H10–I(l) 3.50", "H4–I(l) 3.50", "H9–I(l) 3.51"], "structure_Å": "Si1 0.00 0.00 4.80; H2 0.09 1.24 5.63; H3 0.00 -1.18 5.71; H4 -1.29 0.04 4.05; Si5 1.84 -0.07 3.32; H6 1.38 -0.24 1.91; H7 2.72 -1.23 3.65; Si8 3.16 1.88 3.43; H9 3.99 2.00 2.20; H10 2.31 3.10 3.56; H11 4.08 1.81 4.61; I(l) 2.70 6.13 1.82; I(l) -3.78 -1.02 1.83; I(l) 6.77 0.01 1.40"}, "notes": ["Si3H8* is bound differently on the clean face (Si to 2 Nb and 1 Si (×2); H to 1 Nb (×4); Si to 1 Si), so the two faces' values are of unlike states."], "doubts": ["Some of these results are doubtful; see the notes after them."], "notes_on_the_results": {"doubts": ["In rev-vdW-DF2 2 of 5 starts of Si3H8* didn't stay as they were. The lowest of those became SiH3SiH2SiH2* + H*, 0.10 eV below the given state, which may be short-lived.", "In rev-vdW-DF2 2 of 5 starts of Si3H8* on the clean face didn't stay as they were. The lowest of those became SiH3SiH2* + SiH2* + H*, 0.49 eV below the given state, which may be short-lived.", "On PET-MAD 33 of 112 starts of Si3H8* on the clean face broke up, so it may split as it lands. Its state is only the lowest that stayed whole."]}, "run_times": ["a search for a fragment's layers with the learned potential PET-MAD (103 atoms): 1,825 s on 16 vCPUs (AMD EPYC).", "anneals by molecular dynamics, and relaxations with a learned potential, and not DFT (95 atoms): 102 s on one shared H100.", "relaxations with a learned potential, and not DFT, 2 runs (95 to 106 atoms): 1 to 3 s each on one shared H100.", "rev-vdW-DF2 relaxation of a slab in our DFT code, 10 runs (95 to 106 atoms): 98 to 1,053 s each on 16 vCPUs (AMD EPYC, Intel Xeon).", "rev-vdW-DF2 single point on a slab in our DFT code, with a search for lower electronic states, 6 runs (95 to 106 atoms): 25 to 656 s each on 16 vCPUs (AMD EPYC, Intel Xeon).", "a search for a fragment's poses with the learned potential PET-MAD (98 atoms): 1,390 s on 16 vCPUs (AMD EPYC).", "a search for a fragment's poses among spectators with the learned potential PET-MAD (106 atoms): 1,109 s on 16 vCPUs (AMD EPYC).", "r²SCAN+rVV10 single point on a slab in our DFT code, with a search for lower electronic states, 4 runs (95 to 106 atoms): 166 to 339 s each on 16 vCPUs (AMD EPYC, Intel Xeon).", "optB88-vdW single point on a slab in our DFT code, with a search for lower electronic states, 4 runs (95 to 106 atoms): 76 to 192 s each on 16 vCPUs (AMD EPYC, Intel Xeon).", "RPBE single point on a slab in our DFT code, with a search for lower electronic states, 4 runs (95 to 106 atoms): 43 to 89 s each on 16 vCPUs (AMD EPYC, Intel Xeon).", "rev-vdW-DF2 force constants of an adsorbate by finite differences in our DFT code, 2 runs (106 atoms): 497 to 1,118 s each on 16 vCPUs (AMD EPYC, Intel Xeon).", "rev-vdW-DF2 relaxation with a molecule's height held in our DFT code, with the learned potential PET-MAD choosing the steps, 2 runs (106 atoms): 130 to 227 s each on 16 vCPUs (AMD EPYC, Intel Xeon)."]}